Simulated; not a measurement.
{"formula": "Rh2TaAl", "space_group": "I4/mmm", "property": "Bader charges", "method": {"name": "r²SCAN, with Bader's analysis of the density", "program": "our DFT code", "known_error": "In our tests on over 100 crystals, our DFT code's and VASP's mean charges of an element differed by 0.01 e in the median, and by about 0.3 e at most, in perchlorates, where our DFT code's match a calculation with all the electrons."}, "notes": ["A Bader charge is not an oxidation state: in a salt it's usually smaller, and in an alloy it also counts how the atoms share the space.", "Our own script averages the atoms' charges, and gives any maximum of the density on a bond between two like atoms of a non-metal or metalloid to those atoms.", "Electrons between the atoms, as in an electride, count as an atom's unless the density has a maximum there.", "The values leave out spin–orbit coupling."], "values": {"mean_charges_e": {"Rh": -1.5, "Ta": 1.37, "Al": 1.63}, "mean_basin_volumes_Å3": {"Rh": 19.4, "Ta": 13.1, "Al": 7.0}}, "structure": {"cell": {"a": 4.051, "c": 7.179}, "sites": [["Rh", "4d", 0, 0.5, 0.25], ["Ta", "2a", 0, 0, 0], ["Al", "2b", 0, 0, 0.5]], "relaxed_in": "r²SCAN", "starting_structure": "a calculated one from the Alexandria database"}, "ground_state": {"method": "r²SCAN", "program": "our DFT code", "energy_above_hull_meV_per_atom": 40, "magnetic_order": "none"}, "notes_on_the_results": {"notes": ["The remaining notes are on the crystal's structure and ground state.", "The crystal lies 40 meV per atom above another structure of this formula, one from Alexandria in space group P4/mmm."]}, "run_times": {"this_property": ["Our DFT code, r²SCAN single point with Bader charges (4 atoms, 3,456 k-points): 20 s on 4 vCPUs (Intel Xeon)."]}}